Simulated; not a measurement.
{"series": "Atoms on a site of W, in monolayer WS₂ under 2% biaxial compression", "what_changes": "what is put in", "about": "These values are gathered from the members' own records, and the series may have further members that aren't given here. A pair of members is compared in the methods that have both. The methods disagree on it if two put it in opposite orders, each by more than any stated margin, and it's otherwise too close to tell if one is within that margin. Signs are counted likewise. A percentage is null where the mean size is within the margin. Agreement between methods doesn't show that they're right.", "quantities": [{"quantity": "the neutral defect's formation energy, with every element from its own phase, in eV", "methods_and_checks": ["Plane-wave DFT, of single defects or pairs in free-standing monolayers, in cells of 72 to 252 sites at Γ, with no spin–orbit coupling. Each charge's lowest shape and spin was searched for, and charged cells are corrected to a lone defect. HSE06, r²SCAN+rVV10 and rev-vdW-DF2 are relaxed on their own lattices. The screened hybrid, whose exact exchange follows the sheet's screening, is a single point on HSE06's structure. X_Y is X on a site of Y, v a vacancy, ad an adatom and i an interstitial. The levels missed their lab check, by about 15% of the gap against 12 that were measured on substrates, and ordered those no better than chance. HSE06's type of doping was right in 24 of 26 cases. No formation energy was checked against a measurement."], "members": [{"member": "v_W", "HSE06": 7.65, "r²SCAN+rVV10": 6.94, "rev-vdW-DF2": 6.57}, {"member": "S_W", "HSE06": 7.43, "r²SCAN+rVV10": 6.8, "rev-vdW-DF2": 6.35}, {"member": "Ti_W", "HSE06": 0.0, "r²SCAN+rVV10": -0.22, "rev-vdW-DF2": -0.06}, {"member": "V_W", "note": "Its reservoir is a metal that HSE06 suits poorly.", "HSE06": 0.06, "r²SCAN+rVV10": -0.04, "rev-vdW-DF2": 0.01}, {"member": "Cr_W", "note": "Its reservoir is a metal that HSE06 suits poorly.", "HSE06": 1.57, "r²SCAN+rVV10": 0.72, "rev-vdW-DF2": 0.41}, {"member": "Mn_W", "note": "Its reservoir is a metal that HSE06 suits poorly.", "HSE06": 2.91, "r²SCAN+rVV10": 1.9, "rev-vdW-DF2": 1.69}, {"member": "Fe_W", "note": "Its reservoir is a metal that HSE06 suits poorly.", "HSE06": 3.56, "r²SCAN+rVV10": 3.38, "rev-vdW-DF2": 2.96}, {"member": "Co_W", "note": "Its reservoir is a metal that HSE06 suits poorly.", "HSE06": 4.25, "r²SCAN+rVV10": 3.98, "rev-vdW-DF2": 3.97}, {"member": "Ni_W", "note": "Its reservoir is a metal that HSE06 suits poorly. At the charge 0, r²SCAN+rVV10 has another shape or spin than HSE06, and rev-vdW-DF2 starts from that.", "HSE06": 4.95, "r²SCAN+rVV10": 4.62, "rev-vdW-DF2": 4.53}, {"member": "Y_W", "HSE06": 2.13, "r²SCAN+rVV10": 1.66, "rev-vdW-DF2": 1.79}, {"member": "Zr_W", "HSE06": 0.21, "r²SCAN+rVV10": -0.04, "rev-vdW-DF2": 0.12}, {"member": "Nb_W", "note": "The defect overlaps its images, so this value depends on the cell's size. In r²SCAN+rVV10 it moves by +0.16 eV from Γ to the zone's boundary. In r²SCAN+rVV10 and rev-vdW-DF2 a carrier spreads over the cell, unlike in HSE06.", "HSE06": -0.34, "r²SCAN+rVV10": -0.44, "rev-vdW-DF2": -0.34}, {"member": "Mo_W", "HSE06": -0.21, "r²SCAN+rVV10": -0.24, "rev-vdW-DF2": -0.21}, {"member": "Ru_W", "note": "Its reservoir is a metal that HSE06 suits poorly.", "HSE06": 2.83, "r²SCAN+rVV10": 2.97, "rev-vdW-DF2": 2.89}, {"member": "Sn_W", "note": "At the charge 0, r²SCAN+rVV10 has another shape or spin than HSE06, and rev-vdW-DF2 starts from that.", "HSE06": 6.44, "r²SCAN+rVV10": 5.97, "rev-vdW-DF2": 6.01}, {"member": "Hf_W", "HSE06": 0.27, "r²SCAN+rVV10": -0.06, "rev-vdW-DF2": 0.15}, {"member": "Ta_W", "note": "The defect overlaps its images, so this value depends on the cell's size. In r²SCAN+rVV10 it moves by +0.15 eV from Γ to the zone's boundary. In rev-vdW-DF2 a carrier spreads over the cell, unlike in HSE06.", "HSE06": -0.28, "r²SCAN+rVV10": -0.38, "rev-vdW-DF2": -0.28}], "agreement": {"margin": 0.1, "all methods": {"on_each_member's_sign": {"agree": 13, "disagree": 0, "too_close_to_tell": 4}, "on_each_pair's_order": {"agree": 126, "disagree": 0, "too_close_to_tell": 10}}, "r²SCAN+rVV10 against HSE06": {"on_each_member's_sign": {"agree": 13, "disagree": 0, "too_close_to_tell": 4}, "on_each_pair's_order": {"agree": 128, "disagree": 0, "too_close_to_tell": 8}, "mean_difference": -0.348, "mean_absolute_difference_as_percent_of_the_mean_size": 13.7, "mean_absolute_difference_in_changes_between_members_as_percent_of_their_mean_size": 11.1}, "rev-vdW-DF2 against HSE06": {"on_each_member's_sign": {"agree": 15, "disagree": 0, "too_close_to_tell": 2}, "on_each_pair's_order": {"agree": 129, "disagree": 0, "too_close_to_tell": 7}, "mean_difference": -0.404, "mean_absolute_difference_as_percent_of_the_mean_size": 15.5, "mean_absolute_difference_in_changes_between_members_as_percent_of_their_mean_size": 15.9}}}, {"quantity": "the (+1/0) level, in eV above the middle of each method's own gap", "methods_and_checks": ["Plane-wave DFT, of single defects or pairs in free-standing monolayers, in cells of 72 to 252 sites at Γ, with no spin–orbit coupling. Each charge's lowest shape and spin was searched for, and charged cells are corrected to a lone defect. HSE06, r²SCAN+rVV10 and rev-vdW-DF2 are relaxed on their own lattices. The screened hybrid, whose exact exchange follows the sheet's screening, is a single point on HSE06's structure. X_Y is X on a site of Y, v a vacancy, ad an adatom and i an interstitial. The levels missed their lab check, by about 15% of the gap against 12 that were measured on substrates, and ordered those no better than chance. HSE06's type of doping was right in 24 of 26 cases. No formation energy was checked against a measurement."], "members": [{"member": "v_W", "note": "HSE06's gap is 2.55 eV.", "HSE06": -1.27, "screened hybrid": -1.24, "r²SCAN+rVV10": -1.2, "rev-vdW-DF2": -1.13}, {"member": "S_W", "note": "HSE06's gap is 2.55 eV.", "HSE06": -1.04, "screened hybrid": -1.01, "r²SCAN+rVV10": -0.99, "rev-vdW-DF2": -0.99}, {"member": "Ti_W", "note": "HSE06's gap is 2.55 eV. The defect overlaps its images, so this value depends on the cell's size. In r²SCAN+rVV10 it moves by -0.15 eV from Γ to the zone's boundary.", "HSE06": -1.38, "screened hybrid": -1.34, "r²SCAN+rVV10": -1.24, "rev-vdW-DF2": -1.17}, {"member": "V_W", "note": "HSE06's gap is 2.55 eV. The defect overlaps its images, so this value depends on the cell's size.", "HSE06": -1.5, "screened hybrid": -1.47}, {"member": "Cr_W", "note": "HSE06's gap is 2.55 eV. The defect overlaps its images, so this value depends on the cell's size.", "HSE06": -1.51}, {"member": "Mn_W", "note": "HSE06's gap is 2.55 eV.", "HSE06": -0.64, "screened hybrid": -0.43, "r²SCAN+rVV10": -0.47, "rev-vdW-DF2": -0.27}, {"member": "Fe_W", "note": "HSE06's gap is 2.55 eV.", "HSE06": -1.12, "screened hybrid": -0.88, "r²SCAN+rVV10": -0.64, "rev-vdW-DF2": -0.39}, {"member": "Co_W", "note": "HSE06's gap is 2.55 eV.", "HSE06": -0.88, "screened hybrid": -0.82, "r²SCAN+rVV10": -0.77, "rev-vdW-DF2": -0.65}, {"member": "Ni_W", "note": "HSE06's gap is 2.55 eV. At the charge +1, r²SCAN+rVV10 has another shape or spin than HSE06, and rev-vdW-DF2 starts from that. At the charge 0, r²SCAN+rVV10 has another shape or spin than HSE06, and rev-vdW-DF2 starts from that.", "HSE06": -0.92, "screened hybrid": -0.88, "r²SCAN+rVV10": -0.83, "rev-vdW-DF2": -0.77}, {"member": "Y_W", "note": "HSE06's gap is 2.55 eV.", "HSE06": -1.38, "screened hybrid": -1.35, "r²SCAN+rVV10": -1.25, "rev-vdW-DF2": -1.14}, {"member": "Zr_W", "note": "HSE06's gap is 2.55 eV. The defect overlaps its images, so this value depends on the cell's size. In r²SCAN+rVV10 it moves by -0.14 eV from Γ to the zone's boundary.", "HSE06": -1.39, "screened hybrid": -1.35, "r²SCAN+rVV10": -1.25, "rev-vdW-DF2": -1.18}, {"member": "Nb_W", "note": "No such level was found in or near the gap."}, {"member": "Mo_W", "note": "No such level was found in or near the gap."}, {"member": "Ru_W", "note": "HSE06's gap is 2.55 eV.", "HSE06": -0.4, "screened hybrid": -0.33, "r²SCAN+rVV10": -0.31, "rev-vdW-DF2": -0.32}, {"member": "Sn_W", "note": "HSE06's gap is 2.55 eV. At the charge 0, r²SCAN+rVV10 has another shape or spin than HSE06, and rev-vdW-DF2 starts from that.", "HSE06": -0.98, "screened hybrid": -0.95, "r²SCAN+rVV10": -0.92, "rev-vdW-DF2": -0.91}, {"member": "Hf_W", "note": "HSE06's gap is 2.55 eV. The defect overlaps its images, so this value depends on the cell's size. In r²SCAN+rVV10 it moves by -0.14 eV from Γ to the zone's boundary.", "HSE06": -1.38, "screened hybrid": -1.34, "r²SCAN+rVV10": -1.25, "rev-vdW-DF2": -1.17}, {"member": "Ta_W", "note": "No such level was found in or near the gap."}], "agreement": {"margin": 0.1, "all methods": {"on_each_member's_sign": {"agree": 13, "disagree": 0}, "on_each_pair's_order": {"agree": 58, "disagree": 3, "too_close_to_tell": 17}}, "screened hybrid against HSE06": {"on_each_member's_sign": {"agree": 13, "disagree": 0}, "on_each_pair's_order": {"agree": 61, "disagree": 0, "too_close_to_tell": 17}, "mean_difference": 0.0685, "mean_absolute_difference_as_percent_of_the_mean_size": 6.2, "mean_absolute_difference_in_changes_between_members_as_percent_of_their_mean_size": 16.5}, "r²SCAN+rVV10 against HSE06": {"on_each_member's_sign": {"agree": 12, "disagree": 0}, "on_each_pair's_order": {"agree": 48, "disagree": 3, "too_close_to_tell": 15}, "mean_difference": 0.138, "mean_absolute_difference_as_percent_of_the_mean_size": 13.0, "mean_absolute_difference_in_changes_between_members_as_percent_of_their_mean_size": 27.2}, "rev-vdW-DF2 against HSE06": {"on_each_member's_sign": {"agree": 12, "disagree": 0}, "on_each_pair's_order": {"agree": 46, "disagree": 3, "too_close_to_tell": 17}, "mean_difference": 0.224, "mean_absolute_difference_as_percent_of_the_mean_size": 21.0, "mean_absolute_difference_in_changes_between_members_as_percent_of_their_mean_size": 49.1}}}, {"quantity": "the (0/-1) level, in eV above the middle of each method's own gap", "methods_and_checks": ["Plane-wave DFT, of single defects or pairs in free-standing monolayers, in cells of 72 to 252 sites at Γ, with no spin–orbit coupling. Each charge's lowest shape and spin was searched for, and charged cells are corrected to a lone defect. HSE06, r²SCAN+rVV10 and rev-vdW-DF2 are relaxed on their own lattices. The screened hybrid, whose exact exchange follows the sheet's screening, is a single point on HSE06's structure. X_Y is X on a site of Y, v a vacancy, ad an adatom and i an interstitial. The levels missed their lab check, by about 15% of the gap against 12 that were measured on substrates, and ordered those no better than chance. HSE06's type of doping was right in 24 of 26 cases. No formation energy was checked against a measurement."], "members": [{"member": "v_W", "note": "HSE06's gap is 2.55 eV.", "HSE06": 0.06, "screened hybrid": 0.09, "r²SCAN+rVV10": 0.12, "rev-vdW-DF2": 0.2}, {"member": "S_W", "note": "HSE06's gap is 2.55 eV.", "HSE06": 0.26, "screened hybrid": 0.28, "r²SCAN+rVV10": 0.33, "rev-vdW-DF2": 0.39}, {"member": "Ti_W", "note": "HSE06's gap is 2.55 eV.", "HSE06": -0.43, "screened hybrid": -0.4, "r²SCAN+rVV10": -0.34, "rev-vdW-DF2": -0.3}, {"member": "V_W", "note": "HSE06's gap is 2.55 eV. In r²SCAN+rVV10 with spin–orbit coupling a carrier spreads over the cell, unlike in HSE06.", "HSE06": -0.61, "screened hybrid": -0.58, "r²SCAN+rVV10": -0.5, "rev-vdW-DF2": -0.42}, {"member": "Cr_W", "note": "HSE06's gap is 2.55 eV.", "HSE06": 0.61, "screened hybrid": 0.73, "r²SCAN+rVV10": 0.85, "rev-vdW-DF2": 1.05}, {"member": "Mn_W", "note": "HSE06's gap is 2.55 eV.", "HSE06": 0.38, "screened hybrid": 0.42, "r²SCAN+rVV10": 0.53, "rev-vdW-DF2": 0.73}, {"member": "Fe_W", "note": "HSE06's gap is 2.55 eV.", "HSE06": 0.22, "screened hybrid": 0.28, "r²SCAN+rVV10": 0.32, "rev-vdW-DF2": 0.62}, {"member": "Co_W", "note": "HSE06's gap is 2.55 eV.", "HSE06": 0.16, "screened hybrid": 0.21, "r²SCAN+rVV10": 0.26, "rev-vdW-DF2": 0.38}, {"member": "Ni_W", "note": "HSE06's gap is 2.55 eV. At the charge 0, r²SCAN+rVV10 has another shape or spin than HSE06, and rev-vdW-DF2 starts from that.", "HSE06": 0.09, "screened hybrid": 0.13, "r²SCAN+rVV10": 0.27, "rev-vdW-DF2": 0.56}, {"member": "Y_W", "note": "HSE06's gap is 2.55 eV.", "HSE06": -0.27, "screened hybrid": -0.25, "r²SCAN+rVV10": -0.23, "rev-vdW-DF2": -0.25}, {"member": "Zr_W", "note": "HSE06's gap is 2.55 eV.", "HSE06": -0.49, "screened hybrid": -0.46, "r²SCAN+rVV10": -0.39, "rev-vdW-DF2": -0.34}, {"member": "Nb_W", "note": "HSE06's gap is 2.55 eV. The defect overlaps its images, so this value depends on the cell's size. In r²SCAN+rVV10 it moves by -0.17 eV from Γ to the zone's boundary. In r²SCAN+rVV10, rev-vdW-DF2 and r²SCAN+rVV10 with spin–orbit coupling a carrier spreads over the cell, unlike in HSE06.", "HSE06": -0.71, "screened hybrid": -0.66, "r²SCAN+rVV10": -0.55, "rev-vdW-DF2": -0.45}, {"member": "Mo_W", "note": "HSE06's gap is 2.55 eV.", "HSE06": 1.54, "screened hybrid": 1.5}, {"member": "Ru_W", "note": "HSE06's gap is 2.55 eV.", "HSE06": 1.0, "screened hybrid": 1.0, "r²SCAN+rVV10": 0.97, "rev-vdW-DF2": 0.98}, {"member": "Sn_W", "note": "HSE06's gap is 2.55 eV. At the charge 0, r²SCAN+rVV10 has another shape or spin than HSE06, and rev-vdW-DF2 starts from that.", "HSE06": -0.01, "screened hybrid": 0.01, "r²SCAN+rVV10": 0.03, "rev-vdW-DF2": 0.02}, {"member": "Hf_W", "note": "HSE06's gap is 2.55 eV.", "HSE06": -0.47, "screened hybrid": -0.44, "r²SCAN+rVV10": -0.37, "rev-vdW-DF2": -0.33}, {"member": "Ta_W", "note": "HSE06's gap is 2.55 eV. The defect overlaps its images, so this value depends on the cell's size. In r²SCAN+rVV10 it moves by -0.15 eV from Γ to the zone's boundary. In rev-vdW-DF2 and r²SCAN+rVV10 with spin–orbit coupling a carrier spreads over the cell, unlike in HSE06.", "HSE06": -0.69, "screened hybrid": -0.65, "r²SCAN+rVV10": -0.54, "rev-vdW-DF2": -0.44}], "agreement": {"margin": 0.1, "all methods": {"on_each_member's_sign": {"agree": 14, "disagree": 0, "too_close_to_tell": 3}, "on_each_pair's_order": {"agree": 113, "disagree": 1, "too_close_to_tell": 22}}, "screened hybrid against HSE06": {"on_each_member's_sign": {"agree": 14, "disagree": 0, "too_close_to_tell": 3}, "on_each_pair's_order": {"agree": 122, "disagree": 0, "too_close_to_tell": 14}, "mean_difference": 0.0335, "mean_absolute_difference_as_percent_of_the_mean_size": 8.1, "mean_absolute_difference_in_changes_between_members_as_percent_of_their_mean_size": 4.6}, "r²SCAN+rVV10 against HSE06": {"on_each_member's_sign": {"agree": 13, "disagree": 0, "too_close_to_tell": 3}, "on_each_pair's_order": {"agree": 104, "disagree": 0, "too_close_to_tell": 16}, "mean_difference": 0.104, "mean_absolute_difference_as_percent_of_the_mean_size": 26.6, "mean_absolute_difference_in_changes_between_members_as_percent_of_their_mean_size": 12.5}, "rev-vdW-DF2 against HSE06": {"on_each_member's_sign": {"agree": 13, "disagree": 0, "too_close_to_tell": 3}, "on_each_pair's_order": {"agree": 97, "disagree": 1, "too_close_to_tell": 22}, "mean_difference": 0.206, "mean_absolute_difference_as_percent_of_the_mean_size": 51.7, "mean_absolute_difference_in_changes_between_members_as_percent_of_their_mean_size": 29.8}}}]}